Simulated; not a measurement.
{"formula": "Na15SnGe8P", "space_group": "Cmcm", "property": "orbital make-up of the electronic states", "method": {"name": "r²SCAN, with Löwdin's projections of the states", "program": "our DFT code", "known_error": "In our tests on 61 crystals, our DFT code and VASP agreed within 0.05 eV on a centre and 1 point on a share nine times in ten, but another choice of orbitals often changes a share by 10 to 60% of itself, and typically moves a centre by 0.1 eV, or by 0.3 for an early metal's d and 0.7 for a metal's p."}, "notes": ["Our DFT code projects the states on free atoms' orbitals, made orthogonal by Löwdin's method, and our own script averages over energy, so counts and shares are approximate.", "A shell's centre is the mean energy of the middle 80% of its filled states, over all its element's atoms, and its marks are the means around their 10% and 90% points. Its count includes its share of the bonds, so a formally empty shell has one too.", "Energies are from the valence-band top, and states are counted down to −17 eV. A shell may have gaps between its marks, so its centre is a mean and needn't be a level. Weight in a distant band can pull a mark far out, and the centre too.", "The shares of the highest filled and the lowest empty state are means over any states that are degenerate with them. Those within 0.3 eV can differ, since a flatter band nearby can outweigh that state.", "The rest of the states lies in shells that aren't named, such as most elements' outer s, or in no orbital, as between the atoms. At the lowest empty state it is so large that the named shells are a poor description. Most metals' empty p shells aren't projected on, so their neighbours' counts and shares take in part of that weight.", "These states are calculated without spin–orbit coupling, which would split Sn 5p."], "caution": "The crystal's structure or ground state is in some doubt; see the notes after the results.", "values": {"filled_shells": {"Sn 5s": {"electrons_per_atom": 1.7, "centre_eV": -6.46, "lower_mark_eV": -6.6, "upper_mark_eV": -5.4}, "Sn 5p": {"electrons_per_atom": 4.0, "centre_eV": -0.96, "lower_mark_eV": -2.0, "upper_mark_eV": -0.4}, "Ge 4s": {"electrons_per_atom": 1.6, "centre_eV": -8.2, "lower_mark_eV": -12.3, "upper_mark_eV": -3.8}, "Ge 4p": {"electrons_per_atom": 3.0, "centre_eV": null, "lower_mark_eV": null, "upper_mark_eV": -1.5}, "P 3p": {"electrons_per_atom": 4.8, "centre_eV": -1.68, "lower_mark_eV": -2.5, "upper_mark_eV": -1.1}}, "shares_within_0.3_eV_of_the_valence_band_top_percent": {"Sn 5p": 81, "Ge 4p": 6, "P 3p": 2, "Sn 5s": 1, "Ge 4s": 1, "the rest": 10}, "shares_within_0.3_eV_of_the_conduction_band_bottom_percent": {"Ge 4p": 45, "Ge 4s": 8, "Sn 5s": 4, "Sn 5p": 3, "P 3p": 2, "the rest": 38}, "shares_of_the_highest_filled_state_percent": {"Sn 5p": 89, "Ge 4p": 3, "P 3p": 2, "the rest": 6}, "shares_of_the_lowest_empty_state_percent": {"Ge 4p": 24, "Ge 4s": 15, "Sn 5s": 12, "the rest": 50}}, "structure": {"cell": {"a": 17.419, "b": 12.832, "c": 11.144}, "sites": [["Na", "4c", 0, 0.431, 0.25], ["Na", "8f", 0, 0.2507, 0.5035], ["Na", "8g", 0.0831, 0.8529, 0.25], ["Na", "8g", 0.0933, 0.1035, 0.25], ["Na", "16h", 0.1314, 0.4126, 0.6169], ["Na", "16h", 0.1886, 0.1322, 0.5029], ["Sn", "4a", 0, 0, 0], ["Ge", "8g", 0.2461, 0.7429, 0.25], ["Ge", "8g", 0.2494, 0.9452, 0.25], ["Ge", "16h", 0.1471, 0.3369, 0.1369], ["P", "4c", 0, 0.655, 0.25]], "relaxed_in": "r²SCAN", "starting_structure": "a calculated one from the Materials Project"}, "ground_state": {"method": "r²SCAN", "program": "our DFT code", "energy_above_hull_meV_per_atom": 0, "magnetic_order": "none"}, "notes_on_the_results": {"notes": ["Part of Ge 4p lies far down, among the s bands, which pull its lower mark down to −7.9 eV, and can pull its centre too, which comes out at −2.94 eV, so neither is given as a value.", "The remaining notes are on the crystal's structure and ground state.", "The ground state's band edges weren't searched for again with spin–orbit coupling, so its gap with that may be too wide.", "In r²SCAN, a gap as narrow as this crystal's is often half the real one, or less."]}, "run_times": {"this_property": ["Our DFT code, r²SCAN single point with density of states (50 atoms, 3×3×3 k-mesh, 180-point k-mesh for the density of states): 3.8 min on 16 vCPUs (Intel Xeon)."]}}